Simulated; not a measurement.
{"formula": "Tl2US3", "space_group": "P2_1/m", "property": "effective masses", "method": {"name": "r²SCAN+rVV10 without spin–orbit coupling or phonons, as the bare bands' conductivity masses, averaged over each edge's carriers at 300 K", "program": "The DFT code and BoltzTraP2 26.3.1"}, "notes": ["A carrier's mass is the harmonic mean over directions.", "The distance to the next band is the least at one k-point, among the states within 0.1 eV of the edge.", "The moments are held in their order, which a real crystal may have lost at 300 K. Another order, even of nearly the same energy, can halve or double a heavy mass.", "Values are capped at 50 mₑ. A heavier mass is only rough, and the interpolation's noise can make it far too light.", "In reality an actinide's 5f bands are much changed by spin–orbit coupling and by correlation, which are left out, so the figures for any edge that is made of them are only a rough guide.", "The remaining notes are on the crystal's structure and ground state.", "A partly filled 5f shell has several states in r²SCAN, and a calculation can end in one that is up to 0.1 eV per atom above the lowest, with another gap and another ranking of the magnetic orders.", "The ground state's moments on uranium are the spins alone, without the orbital moments that spin–orbit coupling brings. The real moments on uranium, and their order, may be quite different, or they may vanish.", "r²SCAN puts the filled 5f levels of uranium too high and the empty ones too low, so the real gap may be much wider than r²SCAN's.", "The ground state's two gaps alone don't show whether spin–orbit coupling has inverted the bands.", "With spin–orbit coupling a gap in r²SCAN+rVV10 is usually too narrow, unless the bands are inverted, so it needn't be nearer the real one than the gap without.", "r²SCAN+rVV10 can choose the wrong magnetic order, or give one to a crystal that really has none."], "caution": "Some of these results are doubtful; see the notes after them.", "values": {"electron_mass_mₑ": 5.8, "electron_masses_by_direction_mₑ": {"along b": 3.5, "at 2° from [101]": 4.6, "at 17° from [10−1]": "over 50"}, "electron_density_of_states_mass_mₑ": 7.3, "effective_density_of_conduction_states_at_300_K_per_cm3": 4.9e+20, "distance_to_the_next_conduction_band_of_its_spin_eV": 0.0, "hole_mass_mₑ": 3.3, "hole_masses_by_direction_mₑ": {"along b": 1.1, "along [10−1]": "over 50", "at 16° from [101]": "over 50"}, "hole_density_of_states_mass_mₑ": 5.8, "effective_density_of_valence_states_at_300_K_per_cm3": 3.5e+20, "distance_to_the_next_valence_band_of_its_spin_eV": 0.0}, "structure": {"cell": {"a": 7.893, "b": 4.107, "c": 10.344, "beta": 94.41}, "sites": [["Tl", "2e", 0.0616, 0.25, 0.1637], ["Tl", "2e", 0.759, 0.25, 0.5045], ["U", "2e", 0.4203, 0.25, 0.8318], ["S", "2e", 0.1319, 0.25, 0.6912], ["S", "2e", 0.4538, 0.25, 0.3006], ["S", "2e", 0.6926, 0.25, 0.0146]], "relaxed_in": "r²SCAN+rVV10", "starting_structure": "a calculated one, made by putting other elements into a structure from the Materials Project or the Crystallography Open Database and relaxing it with the learned potential PET-OMat"}, "ground_state": {"method": "r²SCAN+rVV10", "program": "dft", "energy_above_hull_meV_per_atom": 15, "magnetic_order": "antiferromagnetic"}, "notes_on_the_results": {"notes": ["Electrons: 3.48 mₑ along b, 4.57 at 2° from [101] and 130 at 17° from [10−1], with a harmonic mean of 5.83. Their density-of-states mass, with all bands and valleys, is 7.27 mₑ. Two bands of one spin meet at the edge, to within 5 meV.", "Holes: 1.13 mₑ along b, 63 along [10−1] and 6200 at 16° from [101], with a harmonic mean of 3.34. Their density-of-states mass, with all bands and valleys, is 5.85 mₑ. At the edge's own wavevector, the next band of its spin lies 0.03 eV lower. Among the states within 0.1 eV of the edge, that vertical distance falls to zero.", "The gap of these bands, 0.56 eV, is well under HSE06's, 2.09, so their edges may be other states than the real ones, or have other shapes.", "The magnetic cell is twice as large as the crystal's primitive cell. That folds the bands, so the next band can be the same one, brought from another wavevector."], "on_the_method": {"known_error": "We have no test on magnets or on bands as narrow as its electrons' and holes', whose masses depend strongly on the functional, and whose real carriers often hop as small polarons."}}, "run_times": {"this_property": ["r²SCAN+rVV10 single point with band energies, 6 runs (24 atoms, 60 k-points, spin-polarised): from 31 s (bands at 1 k-point) to 3.4 min (bands at 320 k-points) on 16 vCPUs, summing to 10 min.", "BoltzTraP2, band interpolation and Boltzmann transport (24 atoms, 20 bands, 348 irreducible k-points): 5 s on 4 vCPUs (AMD EPYC).", "Together these used 2.7 vCPU-hours."]}}